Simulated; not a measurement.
{"formula": "V2O5", "space_group": "P2_1/m", "property": "shifts of the vibrations at Γ with pressure", "method": {"name": "harmonic modes at Γ, from force constants by displacements in r²SCAN+rVV10, in cells with 2% less and more volume, with the shape and atoms relaxed", "program": "The DFT code, with our own scripts for the modes and their slopes", "known_error": "In our tests on 14 insulators without moments, half of 62 measured slopes, all under 10 cm⁻¹ per GPa, were met within 0.4, and nine in ten within 1.1."}, "notes": ["A Grüneisen parameter is −d ln ν/d ln V, and a slope is that times the frequency over the bulk modulus, both at zero pressure and 0 K.", "In our tests, two codes' Grüneisen parameters differed by up to 0.15 for lines above 170 cm⁻¹, and mostly by up to 0.4 for those from 90 to 150, and none under 90 was compared. For a line near 90 cm⁻¹ that pressure softens fast, they were −5.9 and −4.4.", "Polar modes are taken at their transverse frequencies.", "The cell's angles change too, so the axes' changes needn't add up to the volume's.", "The remaining notes are on the crystal's structure and ground state.", "The measured crystal that matches it was made under high pressure, and may be only metastable at normal pressure.", "A real form can lie above another if it is made at high pressure or temperature. DFT can also misrank two forms, as r²SCAN puts rutile above anatase, and hcp Co above bcc.", "The gap in r²SCAN+rVV10 is typically 20 to 30% too narrow, by our tests."], "caution": "The crystal's structure or ground state is in some doubt; see the notes after the results.", "structure": {"cell": {"a": 6.261, "b": 3.537, "c": 7.043, "beta": 90.46}, "sites": [["V", "2e", 0.1953, 0.25, 0.4002], ["V", "2e", 0.742, 0.25, 0.2181], ["O", "2e", 0.0369, 0.25, 0.1983], ["O", "2e", 0.261, 0.25, 0.6958], ["O", "2e", 0.4397, 0.25, 0.3242], ["O", "2e", 0.6765, 0.25, 0.0038], ["O", "2e", 0.8542, 0.25, 0.5325]], "relaxed_in": "r²SCAN+rVV10", "starting_structure": "a measured one from the Crystallography Open Database"}, "values": {"highest_mode_slope_cm-1_per_GPa": 0.7, "highest_mode_gruneisen_parameter": 0.03, "least_gruneisen_parameter_of_modes_from_50_cm-1": -0.41, "modes": [{"frequency_cm-1": 100, "symmetry": "Ag", "allowed_in": "Raman", "gruneisen_parameter": 2.6, "slope_cm-1_per_GPa": 5.9, "kinetic_energy_and_motion": "V 78%, O 22%"}, {"frequency_cm-1": 111, "symmetry": "Bg", "allowed_in": "Raman", "gruneisen_parameter": 2.0, "slope_cm-1_per_GPa": 5.0, "kinetic_energy_and_motion": "V 73%, O 27%"}, {"frequency_cm-1": 125, "symmetry": "Au", "allowed_in": "infrared", "gruneisen_parameter": 2.1, "slope_cm-1_per_GPa": 5.8, "kinetic_energy_and_motion": "V 69%, O 31%"}, {"frequency_cm-1": 160, "symmetry": "Bg", "allowed_in": "Raman", "gruneisen_parameter": 0.6, "slope_cm-1_per_GPa": 2.2, "kinetic_energy_and_motion": "V 86%"}, {"frequency_cm-1": 182, "symmetry": "Ag", "allowed_in": "Raman", "gruneisen_parameter": 1.26, "slope_cm-1_per_GPa": 5.2, "kinetic_energy_and_motion": "V 57%, O 43%"}, {"frequency_cm-1": 196, "symmetry": "Bu", "allowed_in": "infrared", "gruneisen_parameter": 1.0, "slope_cm-1_per_GPa": 4.4, "kinetic_energy_and_motion": "O 59%, V 41%"}, {"frequency_cm-1": 213, "symmetry": "Ag", "allowed_in": "Raman", "gruneisen_parameter": 1.49, "slope_cm-1_per_GPa": 7.2, "kinetic_energy_and_motion": "O 75%, V 25%"}, {"frequency_cm-1": 220, "symmetry": "Bu", "allowed_in": "infrared", "gruneisen_parameter": 0.6, "slope_cm-1_per_GPa": 3.0, "kinetic_energy_and_motion": "O 69%, V 31%"}, {"frequency_cm-1": 229, "symmetry": "Au", "allowed_in": "infrared", "gruneisen_parameter": 0.7, "slope_cm-1_per_GPa": 3.6, "kinetic_energy_and_motion": "O 74%, V 26%"}, {"frequency_cm-1": 233, "symmetry": "Ag", "allowed_in": "Raman", "gruneisen_parameter": 0.79, "slope_cm-1_per_GPa": 4.2, "kinetic_energy_and_motion": "V 57%, O 43%"}, {"frequency_cm-1": 244, "symmetry": "Bg", "allowed_in": "Raman", "gruneisen_parameter": 0.27, "slope_cm-1_per_GPa": 1.5, "kinetic_energy_and_motion": "O 85%"}, {"frequency_cm-1": 248, "symmetry": "Bu", "allowed_in": "infrared", "gruneisen_parameter": 0.77, "slope_cm-1_per_GPa": 4.3, "kinetic_energy_and_motion": "O 57%, V 43%"}, {"frequency_cm-1": 260, "symmetry": "Ag", "allowed_in": "Raman", "gruneisen_parameter": 0.76, "slope_cm-1_per_GPa": 4.5, "kinetic_energy_and_motion": "O 62%, V 38%"}, {"frequency_cm-1": 270, "symmetry": "Au", "allowed_in": "infrared", "gruneisen_parameter": -0.41, "slope_cm-1_per_GPa": -2.5, "kinetic_energy_and_motion": "O 65%, V 35%"}, {"frequency_cm-1": 280, "symmetry": "Ag", "allowed_in": "Raman", "gruneisen_parameter": 0.83, "slope_cm-1_per_GPa": 5.2, "kinetic_energy_and_motion": "O 82%, V 18%"}, {"frequency_cm-1": 293, "symmetry": "Bg", "allowed_in": "Raman", "gruneisen_parameter": 0.53, "slope_cm-1_per_GPa": 3.5, "kinetic_energy_and_motion": "O 88%"}, {"frequency_cm-1": 294, "symmetry": "Bu", "allowed_in": "infrared", "gruneisen_parameter": 0.22, "slope_cm-1_per_GPa": 1.5, "kinetic_energy_and_motion": "O 82%, V 18%"}, {"frequency_cm-1": 312, "symmetry": "Au", "allowed_in": "infrared", "gruneisen_parameter": 0.21, "slope_cm-1_per_GPa": 1.5, "kinetic_energy_and_motion": "O 95%"}, {"frequency_cm-1": 314, "symmetry": "Bg", "allowed_in": "Raman", "gruneisen_parameter": 0.37, "slope_cm-1_per_GPa": 2.7, "kinetic_energy_and_motion": "O 94%"}, {"frequency_cm-1": 326, "symmetry": "Bu", "allowed_in": "infrared", "gruneisen_parameter": 0.48, "slope_cm-1_per_GPa": 3.6, "kinetic_energy_and_motion": "O 88%"}, {"frequency_cm-1": 336, "symmetry": "Ag", "allowed_in": "Raman", "gruneisen_parameter": 0.2, "slope_cm-1_per_GPa": 1.5, "kinetic_energy_and_motion": "O 91%"}, {"frequency_cm-1": 351, "symmetry": "Bu", "allowed_in": "infrared", "gruneisen_parameter": 0.22, "slope_cm-1_per_GPa": 1.7, "kinetic_energy_and_motion": "O 73%, V 27%"}, {"frequency_cm-1": 360, "symmetry": "Ag", "allowed_in": "Raman", "gruneisen_parameter": 0.25, "slope_cm-1_per_GPa": 2.0, "kinetic_energy_and_motion": "O 87%"}, {"frequency_cm-1": 439, "symmetry": "Ag", "allowed_in": "Raman", "gruneisen_parameter": 0.22, "slope_cm-1_per_GPa": 2.2, "kinetic_energy_and_motion": "O 90%"}, {"frequency_cm-1": 464, "symmetry": "Au", "allowed_in": "infrared", "gruneisen_parameter": 0.34, "slope_cm-1_per_GPa": 3.6, "kinetic_energy_and_motion": "O 94%; stretches V–O"}, {"frequency_cm-1": 486, "symmetry": "Ag", "allowed_in": "Raman", "gruneisen_parameter": 0.15, "slope_cm-1_per_GPa": 1.6, "kinetic_energy_and_motion": "O 94%"}, {"frequency_cm-1": 493, "symmetry": "Bu", "allowed_in": "infrared", "gruneisen_parameter": 0.0, "slope_cm-1_per_GPa": 0.0, "kinetic_energy_and_motion": "O 84%, V 16%"}, {"frequency_cm-1": 507, "symmetry": "Bu", "allowed_in": "infrared", "gruneisen_parameter": 0.23, "slope_cm-1_per_GPa": 2.7, "kinetic_energy_and_motion": "O 88%"}, {"frequency_cm-1": 521, "symmetry": "Bg", "allowed_in": "Raman", "gruneisen_parameter": 0.45, "slope_cm-1_per_GPa": 5.3, "kinetic_energy_and_motion": "O 93%; stretches V–O"}, {"frequency_cm-1": 576, "symmetry": "Bu", "allowed_in": "infrared", "gruneisen_parameter": 0.36, "slope_cm-1_per_GPa": 4.7, "kinetic_energy_and_motion": "O 81%, V 19%; stretches V–O"}, {"frequency_cm-1": 593, "symmetry": "Ag", "allowed_in": "Raman", "gruneisen_parameter": 0.29, "slope_cm-1_per_GPa": 3.9, "kinetic_energy_and_motion": "O 80%, V 20%; stretches V–O"}, {"frequency_cm-1": 624, "symmetry": "Au", "allowed_in": "infrared", "gruneisen_parameter": 0.33, "slope_cm-1_per_GPa": 4.6, "kinetic_energy_and_motion": "O 97%; stretches V–O"}, {"frequency_cm-1": 672, "symmetry": "Bg", "allowed_in": "Raman", "gruneisen_parameter": 0.34, "slope_cm-1_per_GPa": 5.2, "kinetic_energy_and_motion": "O 98%; stretches V–O"}, {"frequency_cm-1": 737, "symmetry": "Bu", "allowed_in": "infrared", "gruneisen_parameter": -0.13, "slope_cm-1_per_GPa": -2.2, "kinetic_energy_and_motion": "O 73%, V 27%; stretches V–O"}, {"frequency_cm-1": 745, "symmetry": "Ag", "allowed_in": "Raman", "gruneisen_parameter": -0.02, "slope_cm-1_per_GPa": -0.4, "kinetic_energy_and_motion": "O 76%, V 24%; stretches V–O"}, {"frequency_cm-1": 958, "symmetry": "Bu", "allowed_in": "infrared", "gruneisen_parameter": 0.08, "slope_cm-1_per_GPa": 1.8, "kinetic_energy_and_motion": "O 82%, V 18%; stretches V–O"}, {"frequency_cm-1": 981, "symmetry": "Ag", "allowed_in": "Raman", "gruneisen_parameter": 0.13, "slope_cm-1_per_GPa": 2.9, "kinetic_energy_and_motion": "O 79%, V 21%; stretches V–O"}, {"frequency_cm-1": 1087, "symmetry": "Bu", "allowed_in": "infrared", "gruneisen_parameter": 0.06, "slope_cm-1_per_GPa": 1.6, "kinetic_energy_and_motion": "O 76%, V 24%; stretches V–O"}, {"frequency_cm-1": 1100, "symmetry": "Ag", "allowed_in": "Raman", "gruneisen_parameter": 0.03, "slope_cm-1_per_GPa": 0.7, "kinetic_energy_and_motion": "O 74%, V 26%; stretches V–O"}], "bulk_modulus_GPa": 44, "percent_change_of_axes_for_1_percent_of_volume": {"a": 0.14, "b": 0.0, "c": 0.86}}, "measured": ["Measured on V2O5 (Pmmn): bulk modulus 50 GPa."], "ground_state": {"method": "r²SCAN+rVV10", "program": "dft", "energy_above_hull_meV_per_atom": 16, "magnetic_order": "none"}, "notes_on_the_results": {"notes": ["A separate calculation of its harmonic spectrum, by frozen waves, found no imaginary mode at its own wavevectors.", "The remaining notes are on the crystal's structure and ground state.", "The crystal lies 16 meV per atom above another structure of this formula, one from our own calculations in space group P4/n."]}, "run_times": {"this_property": ["r²SCAN+rVV10 relaxation in a fixed cell, 7 runs (14 atoms, 252 k-points): from 8 s (2 steps) to 28 s (6 steps) on 16 vCPUs (AMD EPYC), summing to 2.1 min.", "r²SCAN+rVV10 finite-difference Γ-point phonons with their ground state, 2 runs (14 atoms, 96 k-points): 86 to 91 s each on 16 vCPUs (AMD EPYC).", "r²SCAN+rVV10 finite-difference Γ-point phonons with their ground state (14 atoms, 96 k-points): 2.7 min on 4 vCPUs (AMD EPYC 9R45).", "Together these used 91 vCPU-minutes."]}}